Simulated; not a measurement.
{"formula": "Ca2FePtO6", "space_group": "P2_1/c", "property": "relaxed structure and formation energy", "method": {"name": "r²SCAN", "program": "our DFT code", "known_error": "On oxides and halides in our tests, it missed measured formation enthalpies by 0.07 eV per atom and volumes by 1% on average. Its competing phases and elements may have used any of our builds. Put on one zero, their energies agreed within 0.13 meV per atom in nine of ten, but about one magnetic run in fifty ended in another state."}, "notes": ["A learned potential took the relaxation's first steps, and DFT finished it. No distortion of lower symmetry was looked for, except any that an order of spins or orbitals brings, so the crystal may be unstable against one.", "The values with spin–orbit coupling rest on a further run, with no atom moved and the spins started along c. All the others leave it out. In our tests on six compounds, our DFT code and VASP differed by 0.01 eV per atom on average in the coupling's effect on the formation energy.", "The hull is built from a list of measured and predicted phases of these elements, in the same method. Most of those were relaxed by a learned potential and then loosely by DFT, which in a few left the potential's cell as it was.", "In our tests the cohesive energies of 22 transition metals missed by 0.4 eV per atom on average, and a compound carries its elements' errors in proportion.", "A label such as O1 counts that element's sites, in the structure's order.", "Our list of phases has no other structure of this formula, so none was compared.", "Without a U, r²SCAN can turn an insulating oxide or halide with moments into a metal.", "r²SCAN can give a metal moments that are too large, or that the real one lacks, and can choose the wrong order."], "caution": "Some of these results are doubtful; see the notes after them.", "structure": {"cell": {"a": 5.381, "b": 5.543, "c": 9.175, "beta": 125.19}, "sites": [["Ca", "4e", 0.2652, 0.0583, 0.7509], ["Fe", "2a", 0, 0, 0], ["Pt", "2d", 0.5, 0, 0.5], ["O", "4e", 0.1502, 0.0271, 0.2438], ["O", "4e", 0.2438, 0.7055, 0.0473], ["O", "4e", 0.3449, 0.1996, 0.0454]], "relaxed_in": "r²SCAN", "before_relaxation": {"source": "a calculated one from the Alexandria database", "space_group": "P2_1/c", "cell": {"a": 5.439, "b": 5.602, "c": 9.459, "beta": 124.99}, "sites": [["Ca", "4e", 0.2638, 0.0568, 0.75], ["Fe", "2a", 0, 0, 0], ["Pt", "2d", 0.5, 0, 0.5], ["O", "4e", 0.1546, 0.0292, 0.2503], ["O", "4e", 0.2496, 0.7018, 0.0501], ["O", "4e", 0.353, 0.2021, 0.0493]]}}, "values": {"formation_energy_eV_per_atom": -1.988, "energy_above_hull_meV_per_atom": 47, "cohesive_energy_eV_per_atom": 5.14, "band_gap_eV": 0.0, "states_at_fermi_level_per_eV_per_atom": 0.41, "unenhanced_sommerfeld_coefficient_mJ_per_K2_per_mol_of_atoms": 0.96, "density_g_per_cm3": 6.34, "volume_Å3_per_atom": 11.18, "magnetic_order": "antiferromagnetic", "kind_of_order_is_decided_in_this_method": true, "net_moment_μB_per_formula_unit": 0.0, "formation_energy_with_spin_orbit_eV_per_atom": -2.001, "band_gap_with_spin_orbit_eV": 0.0, "states_at_fermi_level_with_spin_orbit_per_eV_per_atom": 0.43, "dimensions_of_bonding": 3, "is_polar": false, "nearest_neighbours_Å": {"Fe–O": 1.9, "Pt–O": 2.0, "Ca–O": 2.31}, "neighbours": {"Ca": "8 O at 2.31 to 2.65 Å [1 more O at 3.15 Å]", "Fe": "6 O (2 at 1.90, 2 at 1.98 and 2 at 1.99 Å) [FeO₆ octahedron]", "Pt": "6 O (2 at 2.00, 2 at 2.01 and 2 at 2.02 Å) [PtO₆ octahedron]", "O1": "1 Fe at 1.90 Å, 1 Pt at 2.00 Å (Fe–O–Pt 149°) and 2 Ca at 2.31 and 2.37 Å", "O2": "1 Fe at 1.98 Å, 1 Pt at 2.02 Å (Fe–O–Pt 150°) and 3 Ca (1 at 2.32, 1 at 2.55 and 1 at 2.65 Å)", "O3": "1 Fe at 1.99 Å, 1 Pt at 2.01 Å (Fe–O–Pt 150°) and 3 Ca (1 at 2.33, 1 at 2.54 and 1 at 2.60 Å)"}, "shortest_distances_of_other_pairs_Å": {"Ca–Pt": 3.08, "Ca–Fe": 3.09, "Fe–Pt": 3.75, "Ca–Ca": 3.76}, "lowest_mixture_of_other_formulas": [{"formula": "CaFeO3", "space_group": "Pnma", "share_of_atoms": 0.5, "formation_energy_eV_per_atom": -2.275, "structure_is_from": "the Materials Project"}, {"formula": "CaPtO3", "space_group": "Cmcm", "share_of_atoms": 0.5, "formation_energy_eV_per_atom": -1.793, "structure_is_from": "the Materials Project"}], "energy_above_that_mixture_meV_per_atom": 47}, "notes_on_the_results": {"notes": ["The states at the Fermi level are averaged over about 0.1 eV. Its bands overlap so little that this average may be what gives it most of them, so they and the Sommerfeld coefficient are only rough.", "Through its 8 O, Ca shares faces with 1 Fe and 1 Pt, edges with 4 Ca, 2 Fe and 2 Pt, and corners with 6 Ca, 1 Fe and 1 Pt. Through its 6 O, Fe shares faces with 2 Ca, edges with 4 Ca, and corners with 2 Ca and 6 Pt. Through its 6 O, Pt shares faces with 2 Ca, edges with 4 Ca, and corners with 2 Ca and 6 Fe.", "The formation energy is relative to fcc Ca, ferromagnetic bcc Fe, fcc Pt and O₂ molecules.", "The relaxed crystal is itself among the listed phases, one from Alexandria.", "Any gap is under 0.05 eV, as the valence and conduction bands touch or nearly do."]}, "run_times": {"relaxation_and_ground_state": ["The learned potential PET-OMat, first guess at the structure, which DFT may not use (20 atoms): 11 s on 4 vCPUs (AMD EPYC).", "Our DFT code, r²SCAN single point, 2 runs (20 atoms): 16 s (120 k-points, light settings) and 32 s (36 k-points, spin-polarised) on 4 vCPUs (AMD EPYC).", "Our DFT code, r²SCAN single point, 17 runs (spin-polarised): from 11 s (20 atoms, 120 k-points, light settings) to 77 s (40 atoms, 224 k-points) on 16 vCPUs (AMD EPYC), summing to 7.8 min.", "Our DFT code, r²SCAN relaxation, 3 runs (spin-polarised): from 51 s (20 atoms, 200 k-points, 9 steps) to 87 s (40 atoms, 96 k-points, 6 steps) on 16 vCPUs (AMD EPYC), summing to 3.3 min.", "Our DFT code, r²SCAN single point with band energies (40 atoms, 224 k-points, bands at 136 k-points, spin-polarised): 2.3 min on 16 vCPUs (AMD EPYC).", "Our DFT code, r²SCAN single point with density of states (40 atoms, 50 k-points, 400-point k-mesh for the density of states, spin-polarised): 66 s on 16 vCPUs (AMD EPYC).", "Our DFT code, r²SCAN+SOC single point with density of states (40 atoms, 50 k-points, 400-point k-mesh for the density of states): 27 min on 16 vCPUs (AMD EPYC).", "Together these used 11 vCPU-hours."]}}